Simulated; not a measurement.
{"formula": "NaPb2PuCl8", "space_group": "P2/m", "property": "relaxed structure and formation energy", "method": {"name": "r²SCAN+rVV10", "program": "dft", "known_error": "On compounds of Pa to Cm in our tests, with or without rVV10, it missed over 50 measured formation enthalpies by 0.07 to 0.08 eV per atom and 147 volumes by 2.2% on average."}, "notes": ["The values with spin–orbit coupling rest on a further run, with no atom moved and the spins started along c. All the others leave it out. With Pa to Cm we haven't tested the coupling's effect on the formation energy against measurement, and it can differ much between functionals and between programs.", "The hull is built from a list of measured and predicted phases of these elements, in the same method. Most of those were relaxed by a learned potential and then loosely by DFT, which in a few left the potential's cell as it was.", "In our tests the cohesive energies of Th to Cm missed by up to 1 eV per atom.", "Without spin–orbit coupling, which lowers free atoms of Tl, Pb, Bi and Po, the cohesive energy is too high.", "The density takes Pu's mass number as 244.", "A label such as Cl1 counts that element's sites, in the structure's order.", "The formation energy is relative to bcc Na, fcc Pb, distorted δ-Pu (not its usual form, antiferromagnetic in r²SCAN+rVV10, unlike the real metal) and Cl₂ molecules.", "Our list of phases has no other structure of this formula, so none was compared.", "A partly filled 5f shell has several states in r²SCAN, and a calculation can end in one that is up to 0.1 eV per atom above the lowest, with another gap and another ranking of the magnetic orders.", "The moments on plutonium are the spins alone, without the orbital moment, which opposes the spin and is usually as large or larger. The real moments on plutonium, and their order, may be quite different, or they may vanish. With five 5f electrons plutonium's real moment is about 1 μB at most, and with six it is zero, so a larger spin here doesn't mean a larger real moment.", "Plutonium has no stable isotope, so this crystal is radioactive.", "With spin–orbit coupling a gap in r²SCAN+rVV10 is usually too narrow, so it needn't be nearer the real one than the gap without.", "r²SCAN+rVV10 can choose the wrong magnetic order, or give one to a crystal that really has none."], "caution": "Some of these results are doubtful; see the notes after them.", "structure": {"cell": {"a": 6.374, "b": 8.577, "c": 6.561, "beta": 90.11}, "sites": [["Na", "1a", 0, 0, 0], ["Pb", "2l", 0.5, 0.2391, 0.5], ["Pu", "1b", 0, 0.5, 0], ["Cl", "2m", 0.2507, 0, 0.6559], ["Cl", "2n", 0.2356, 0.5, 0.6554], ["Cl", "4o", 0.2373, 0.2568, 0.1404]], "relaxed_in": "r²SCAN+rVV10", "before_relaxation": {"source": "a calculated one from the Alexandria database", "space_group": "P2/m", "cell": {"a": 6.525, "b": 8.7, "c": 6.758, "beta": 90.56}, "sites": [["Na", "1a", 0, 0, 0], ["Pb", "2l", 0.5, 0.2411, 0.5], ["Pu", "1b", 0, 0.5, 0], ["Cl", "2m", 0.2722, 0, 0.6684], ["Cl", "2n", 0.2509, 0.5, 0.6778], ["Cl", "4o", 0.2206, 0.2613, 0.1576]]}}, "values": {"formation_energy_eV_per_atom": -1.86, "energy_above_hull_meV_per_atom": 68, "cohesive_energy_eV_per_atom": 3.65, "band_gap_eV": 1.11, "gap_is_direct": false, "least_direct_gap_eV": 1.13, "density_g_per_cm3": 4.47, "volume_Å3_per_atom": 29.89, "magnetic_order": "ferromagnetic", "kind_of_order_is_decided_in_this_method": false, "net_moment_μB_per_formula_unit": 5.0, "formation_energy_with_spin_orbit_eV_per_atom": -1.798, "band_gap_with_spin_orbit_eV": 0.89, "dimensions_of_bonding": 3, "is_polar": false, "nearest_neighbours_Å": {"Pu–Cl": 2.72, "Na–Cl": 2.77, "Pb–Cl": 2.79}, "neighbours": {"Na": "6 Cl (2 at 2.77 and 4 at 2.83 Å) [NaCl₆ octahedron, angles 78 to 102°]", "Pb": "6 Cl (2 at 2.79, 2 at 2.89 and 2 at 2.98 Å) [PbCl₆ octahedron, angles 83 to 96°]", "Pu": "6 Cl (2 at 2.72 and 4 at 2.73 Å) [PuCl₆ octahedron, angles 81 to 99°]", "Cl1": "1 Na at 2.77 Å and 2 Pb at 2.79 Å", "Cl2": "1 Pu at 2.72 Å and 2 Pb at 2.98 Å", "Cl3": "1 Pu at 2.73 Å, 1 Na at 2.83 Å and 1 Pb at 2.89 Å"}, "lowest_mixture_of_other_formulas": [{"formula": "PbCl2", "space_group": "Pnma", "share_of_atoms": 0.5, "formation_energy_eV_per_atom": -1.464, "structure_is_from": "the Materials Project"}, {"formula": "PuCl3", "space_group": "P6_3/m", "share_of_atoms": 0.333, "formation_energy_eV_per_atom": -2.514, "structure_is_from": "the Materials Project"}, {"formula": "NaCl", "space_group": "Fm-3m", "share_of_atoms": 0.167, "formation_energy_eV_per_atom": -2.147, "structure_is_from": "the Materials Project"}], "energy_above_that_mixture_meV_per_atom": 68}, "notes_on_the_results": {"notes": ["DFT reaches this structure both by itself and after a learned potential has taken the relaxation's first steps. No distortion of lower symmetry was looked for, except any that an order of spins or orbitals brings, so the crystal may be unstable against one.", "Another state ties with parallel spins, which are shown by convention.", "The lowest orders that were compared lie within 1 meV per magnetic atom of each other, so in this method the crystal would order only below about 10 K, if at all, unless other pairs of spins couple more strongly.", "Through its 6 Cl, Na shares edges with 2 Pu, and corners with 8 Pb. Through its 6 Cl, Pb shares edges with 2 Pb, and corners with 4 Na and 4 Pu. Through its 6 Cl, Pu shares edges with 2 Na, and corners with 8 Pb.", "The magnetic order is undecided, since the lowest states are too close to rank with confidence.", "The band gap is indirect, from the zone-boundary point k = (0, 0.5, 0) to the zone-boundary point k = (0.5, 0, −0.5). Both edges of the gap belong to the majority spin. The least direct gap within one spin lies at the zone-boundary point k = (0, 0.5, 0). r²SCAN puts the filled 5f levels of plutonium too high and the empty ones too low, so the real gap may be much wider than r²SCAN's, as it was by 1.5 to 2 eV in our tests of three dioxides. Here k is in the reciprocal axes of the conventional cell.", "Spin–orbit coupling changes the gap by at most a third, and on average narrows the direct gaps by under a third of the least one, so the bands are taken not to be inverted by it."]}, "run_times": {"relaxation_and_ground_state": ["The learned potential PET-OMat, first guess at the structure, which DFT may not use (12 atoms): 13 s on 4 vCPUs (AMD EPYC).", "r²SCAN+rVV10 single point, 6 runs (12 atoms, spin-polarised): from 40 s (3×3×3 k-mesh, light settings) to 2.3 min (24 k-points) on 4 vCPUs (Intel Xeon), summing to 6.6 min.", "r²SCAN+rVV10 single point, 10 runs (spin-polarised): from 12 s (24 atoms, 12 k-points, light settings) to 64 s (12 atoms, 96 k-points) on 16 vCPUs, summing to 5.1 min.", "r²SCAN+rVV10 relaxation, 2 runs (12 atoms, spin-polarised): 94 s (3×3×3 k-mesh, 6 steps) and 6.4 min (36 k-points, 20 steps) on 16 vCPUs (Intel Xeon).", "r²SCAN+rVV10 single point with band energies, 3 runs (12 atoms, spin-polarised): from 25 s (108 k-points, bands at 47 k-points) to 37 s (3×3×3 k-mesh, bands at 17 k-points) on 16 vCPUs, summing to 91 s.", "r²SCAN+rVV10+SOC single point with band energies, 2 runs (12 atoms, 3×3×3 k-mesh): 58 s (bands at 17 k-points) and 20 min (with a search for the band edges over many further k-points) on 16 vCPUs.", "Together these used 9.9 vCPU-hours."]}}